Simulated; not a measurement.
{"material": "amorphous Si₃₆N₃₄H₃₀ at 2.530 g/cm³", "nominal_atomic_percent": {"H": 30.0, "N": 34.0, "Si": 36.0}, "how_its_cells_were_made": "Learned potentials (NEPs) cooled 6 melts of about 127 atoms (starting temperature 3600 to 4000 K) at 8 to 34 K/ps, at the stated density. Of several coolings of each, the amorphous one of lowest energy was annealed by the learned potential PET-MAD. The amorphous ones were 1 from NEP89 and 5 from the NEP fitted to PBEsol. VASP, in r²SCAN+rVV10 without spin, then relaxed each glass's atoms at 0 K. Springs hindered gas molecules from forming while it was hot. The density is an input. So fast a quench leaves far more dangling bonds than a real film has, and the composition may really crystallise or unmix.", "cell": "Number 5 of 6. One cell's values scatter about the glass's.", "atoms_in_the_cell": {"H": 38, "N": 44, "Si": 46}, "structure": {"method": "A learned potential's quench, last relaxed in r²SCAN+rVV10 by our DFT code.", "cubic_cell_side_angstrom": 10.851, "positions_angstrom": {"H": [[4.77, 3.39, 2.66], [1.21, 5.73, 9.26], [6.23, 10.74, 2.82], [6.21, 7.65, 6.28], [5.46, 3.72, 0.44], [5.22, 5.38, 1.57], [0.76, 10.24, 10.2], [8.25, 7.25, 6.19], [2.42, 0.36, 2.73], [0.97, 8.08, 9.71], [8.36, 5.89, 9.6], [1.27, 9.42, 3.47], [0.48, 9.89, 5.92], [2.2, 7.48, 4.79], [3.14, 1.72, 4.52], [2.0, 3.61, 10.62], [6.62, 4.62, 4.98], [0.84, 8.0, 0.58], [7.87, 0.48, 1.5], [6.38, 6.01, 3.2], [3.82, 8.73, 5.96], [4.73, 10.6, 4.88], [5.99, 1.61, 1.68], [2.67, 8.67, 2.16], [1.83, 10.82, 5.54], [8.19, 7.19, 4.19], [4.18, 1.38, 3.19], [2.65, 6.87, 9.78], [7.72, 8.91, 2.56], [6.97, 4.17, 8.99], [9.35, 4.84, 6.7], [9.79, 4.84, 8.64], [2.22, 6.09, 0.54], [2.01, 2.74, 2.88], [7.51, 6.98, 1.28], [6.61, 1.85, 3.71], [5.59, 9.76, 7.09], [7.92, 3.35, 5.94]], "N": [[9.08, 4.74, 2.17], [4.9, 5.57, 9.96], [8.39, 2.12, 8.12], [7.05, 9.78, 4.97], [7.33, 7.77, 8.55], [10.35, 9.95, 1.6], [9.69, 9.23, 4.26], [3.5, 6.29, 2.87], [10.3, 3.57, 4.43], [4.49, 10.39, 1.27], [1.94, 7.41, 7.37], [10.06, 7.26, 2.31], [2.12, 4.82, 5.0], [1.76, 2.53, 6.54], [4.44, 3.46, 5.97], [0.09, 2.8, 9.18], [6.92, 6.99, 0.45], [3.01, 4.79, 7.76], [1.0, 1.42, 0.87], [8.99, 1.01, 5.43], [3.83, 0.87, 6.93], [4.59, 7.72, 8.3], [9.01, 9.59, 6.99], [4.59, 6.22, 5.07], [3.86, 2.11, 0.52], [9.35, 0.58, 10.27], [5.21, 8.37, 3.06], [10.85, 0.77, 7.79], [10.56, 5.56, 10.81], [4.67, 0.17, 9.48], [6.35, 1.33, 6.44], [5.79, 5.38, 7.42], [2.58, 9.62, 8.2], [10.01, 7.06, 7.97], [4.43, 8.29, 0.13], [6.72, 1.73, 10.32], [8.77, 3.42, 10.58], [2.34, 1.47, 9.13], [9.29, 8.09, 10.49], [6.89, 9.75, 10.54], [4.93, 2.9, 8.61], [10.62, 6.33, 4.95], [0.97, 5.13, 2.55], [0.12, 0.92, 3.55]], "Si": [[1.41, 1.43, 2.55], [7.6, 2.93, 9.42], [10.68, 10.03, 7.23], [8.63, 7.98, 7.42], [8.63, 4.47, 3.96], [9.76, 1.49, 8.87], [4.09, 7.11, 9.82], [3.36, 8.37, 7.31], [2.17, 2.14, 10.68], [10.81, 10.06, 3.27], [5.81, 10.59, 5.9], [9.71, 1.98, 4.12], [6.16, 5.43, 0.37], [10.79, 0.15, 0.31], [5.44, 4.91, 5.79], [5.07, 1.78, 9.93], [7.73, 0.39, 0.04], [10.15, 4.13, 9.89], [1.13, 2.03, 8.05], [5.15, 9.83, 10.62], [6.03, 7.1, 7.62], [4.08, 8.81, 1.79], [8.68, 10.12, 5.35], [4.23, 3.78, 1.32], [4.63, 4.65, 8.49], [4.64, 1.09, 1.85], [7.57, 8.19, 10.24], [2.52, 5.38, 1.79], [2.95, 6.26, 4.53], [9.65, 6.58, 9.65], [7.95, 1.96, 6.45], [7.75, 2.48, 3.01], [9.62, 7.46, 3.99], [0.55, 4.84, 4.25], [4.97, 2.17, 6.99], [10.4, 5.66, 1.69], [7.96, 3.91, 1.2], [6.58, 9.42, 3.34], [2.59, 1.18, 5.77], [3.32, 0.23, 8.46], [2.78, 3.9, 6.29], [1.62, 5.81, 7.86], [5.1, 6.69, 3.46], [10.44, 5.85, 6.68], [10.33, 8.34, 1.01], [1.13, 8.61, 8.36]]}}, "density": {"method": "It's an input.", "g_per_cm3": 2.53}, "pressure": {"method": "The static pressure at that density, in r²SCAN+rVV10 by our DFT code.", "known_error": "It was within 1.5 GPa of VASP's in 19 films. It depends on the quench, and isn't a prediction of a deposited film's stress.", "gpa": 4.3}, "thermal_conductivity": {"method": "Calculated by the harmonic theory of Allen and Feldman, in r²SCAN+rVV10 without spin, by our plane-wave PAW DFT code. That relaxed the cell's atoms again at its volume, to 0.003 eV/Å, and found its force constants by perturbation theory, at 500 eV and the k-point (¼, ¼, ¼). They were interpolated to 4×4×4 wavevectors, with the long-ranged forces of the Born charges. A mode's diffusivity sums its couplings to the others by the heat flux, and we gave that sum's delta function a Gaussian's standard deviation of 1.8 meV, which is four spacings of the lower half of the modes. The modes have Bose–Einstein statistics, and the structure is frozen at every temperature. Anharmonicity, the long free paths of sound waves, any electrons' heat and a film's interfaces are left out.", "known_error": "It failed its check, and can read far too low. For 17 films of silicon nitride, silicon and carbon at room temperature, it gave a median 0.7 of the measured value, and 0.4 to 1.0 for eight in ten. It told them apart no better than one constant does. Hydrogenated silicon came out at a third of the measured value, and a bulk diamond-like carbon at under a tenth. Three carbon films read 0.8 to 1.5 at room temperature, and 0.4 to 0.9 at 100 K.", "cautions": ["Some of these results are doubtful; see the notes after them."], "at_300_k_w_per_m_k": 0.969, "along_x_y_and_z_at_300_k_w_per_m_k": [0.938, 1.11, 0.863], "by_temperature_w_per_m_k": {"100 K": 0.398, "150 K": 0.602, "200 K": 0.756, "250 K": 0.875, "300 K": 0.969, "400 K": 1.1, "500 K": 1.18, "600 K": 1.24}, "notes_on_the_results": {"cautions": ["In this cell, halving or doubling the Gaussian changes the value at 100 K by 13%."]}}, "dielectric_response": {"method": "Perturbation theory in r²SCAN+rVV10 by our DFT code, on a shifted 2×2×2 mesh, with the ions' part from the harmonic modes at Γ. One soft mode can dominate that part in a cell.", "known_error": "These weren't checked against measurements, and defect levels in a quenched cell's gap can inflate them. In 16 cells the electronic constant was a median 7% above that of a method in VASP, and the static one 11%.", "electronic_dielectric_constant": 4.39, "static_dielectric_constant": 7.83, "mean_born_charges_e": {"H": -0.44, "N": -2.55, "Si": 2.8}}, "run_times": ["r²SCAN+rVV10 relaxation, perturbation theory with a field and Allen–Feldman sums in our DFT code (128 atoms): 846 s on 16 vCPUs (AMD EPYC)."]}